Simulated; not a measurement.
{"material": "amorphous Ti₉₁Ge₉ oxide", "family": "optical oxide films and glasses", "design": {"base": "Ti", "second": "Ge", "second_percent": 9, "third": null, "third_percent": 0, "fourth": null, "fourth_percent": 0}, "nominal_atomic_percent": {"Ge": 3.0, "O": 66.67, "Ti": 30.33}, "method": "One cell of this glass, which learned potentials quenched from the melt and DFT then relaxed. One cell's values scatter about the glass's. Springs kept the hot anions from pairing. So fast a quench leaves more disorder than a real glass has, and the composition may really crystallise or unmix. VASP then calculated the cells in r²SCAN+rVV10 at one k-point, without spin. A cell counts as relaxed if no force is over 0.15 eV/Å. A learned potential proposes how the ions follow a strain or a field, and directions in which it slides are pinned. That can leave one cell's modulus a fifth too high. The moduli are Voigt's averages, an upper bound. Neighbours are counted within 1.32 times the cation's usual distance to its three nearest anions, and their means are over the cations. The mean bond length averages each kind of bond's median. The formation energy is from the elements' crystals and molecules, whose runs had their own cutoff and k-meshes, with no correction. The electrons' responses are plain r²SCAN's. The spectrum is of independent electrons on a finer mesh, with the empty bands raised by HSE06's shift. Tauc's line is fitted where α is 30,000 to 200,000 per cm, and no gap is given where it ends well below the cells' lowest transitions. The index is at 633 nm, from ε∞ in a finite field, with that spectrum's dispersion.", "check_against_measurements": {"summary": "Against measurements on dense films and bulk glasses of oxides and oxynitrides, this method's mean error, and its root-mean-square error in a change, were: density 1% low and 5% (45 cases); Young's modulus 18% low and 21% (29 cases); index 1% high and 3% (34 cases); dielectric constant κ 3% low and 37% (76 cases); Tauc gap 13% low and 23% (31 cases, and 1 with no value). Over amorphous materials of all sorts, they were 1% high and 2% for 50 bond lengths, and 1% high and 13% for 53 coordination numbers. No formation energy or thermal conductivity was compared.", "properties": {"density": {"bar": "met", "least_change_taken_as_resolved": "12%"}, "Young's modulus": {"bar": "missed, with an error in a change of 21% (23% among films), against a bar of 11% and 64% for predicting no change", "least_change_taken_as_resolved": "26%"}, "refractive index": {"bar": "missed, with an error in a change of 4.1% among films, against a bar of 3.5% and 19% for predicting no change", "least_change_taken_as_resolved": "7%"}, "dielectric constant κ": {"bar": "missed, with an error in a change of 37% (45% among films), against a bar of 15% and 90% for predicting no change", "least_change_taken_as_resolved": "57%"}, "Tauc gap": {"bar": "missed, with an error in a change of 23%, against a bar of 9% and 39% for predicting no change", "least_change_taken_as_resolved": "26%"}, "mean bond length": {"bar": "missed, with an error in a change of 2.7% among films, against a bar of 2% and 22% for predicting no change", "least_change_taken_as_resolved": "4%"}, "mean coordination number": {"bar": "missed, with an error in a change of 13% (15% among films), against a bar of 10% and 69% for predicting no change", "least_change_taken_as_resolved": "17%"}}}, "atoms_in_the_cell": {"Ge": 3, "O": 66, "Ti": 30}, "density_g_per_cm3": 3.926, "youngs_modulus_gpa": 111.173, "mean_coordination": 5.515, "mean_bond_length_angstrom": 1.928, "formation_energy_ev_per_atom": -3.143, "bulk_modulus_gpa": 105.258, "shear_modulus_gpa": 41.985, "failures": [], "structure_from_the_learned_potential": {"cubic_cell_side_angstrom": 10.461, "positions_angstrom": {"Ge": [[6.452, 3.664, 0.573], [7.284, 3.495, 8.14], [9.212, 4.701, 10.334]], "O": [[4.444, 9.52, 5.501], [0.596, 5.919, 3.7], [6.934, 0.127, 5.578], [9.981, 7.817, 8.107], [3.538, 7.348, 7.75], [3.964, 8.786, 1.905], [5.603, 1.365, 7.241], [8.422, 4.681, 8.78], [2.876, 7.578, 4.19], [5.076, 6.004, 6.068], [7.682, 7.28, 9.845], [2.262, 5.366, 5.953], [2.014, 9.132, 6.28], [1.065, 2.743, 5.957], [8.905, 0.459, 1.47], [5.071, 3.748, 1.56], [4.04, 4.69, 3.97], [2.824, 5.599, 1.91], [5.177, 0.064, 3.358], [5.303, 0.649, 0.749], [5.575, 6.58, 1.564], [3.534, 0.071, 8.116], [8.516, 6.46, 4.88], [8.625, 9.314, 3.843], [0.311, 0.269, 4.881], [7.426, 2.283, 1.038], [10.109, 5.297, 6.694], [0.753, 0.648, 7.591], [7.642, 5.013, 0.806], [10.344, 8.032, 5.58], [0.076, 5.851, 10.256], [8.981, 2.291, 5.689], [10.07, 8.768, 0.429], [2.613, 10.229, 3.584], [7.279, 9.029, 1.401], [0.522, 1.314, 10.163], [8.761, 3.813, 3.293], [8.106, 1.926, 8.123], [6.968, 3.943, 6.504], [5.832, 2.567, 4.624], [1.933, 3.672, 3.743], [8.01, 1.519, 3.641], [5.837, 9.123, 7.625], [5.717, 5.86, 8.487], [2.171, 3.555, 0.717], [3.86, 5.619, 9.985], [0.407, 1.788, 2.708], [6.621, 4.925, 4.365], [1.396, 9.162, 8.826], [7.439, 7.171, 6.943], [5.899, 7.764, 4.045], [3.449, 1.631, 5.513], [0.361, 8.606, 2.976], [6.022, 3.328, 9.365], [8.978, 10.274, 6.874], [3.106, 1.93, 2.454], [2.62, 2.25, 8.625], [9.866, 3.39, 0.807], [8.758, 7.128, 2.21], [5.062, 8.108, 9.913], [4.221, 3.808, 7.073], [0.008, 3.231, 8.224], [7.358, 10.317, 9.395], [2.123, 7.301, 0.151], [2.578, 0.418, 0.518], [2.066, 5.034, 8.538]], "Ti": [[7.107, 0.307, 0.607], [6.377, 7.501, 8.608], [9.074, 2.378, 2.22], [3.442, 3.874, 2.314], [1.732, 2.029, 4.397], [4.358, 8.659, 3.784], [0.518, 7.799, 9.81], [4.113, 7.296, 0.66], [7.225, 7.105, 1.132], [3.95, 5.606, 7.968], [5.122, 4.25, 5.398], [5.305, 0.804, 4.985], [1.082, 4.307, 7.108], [3.834, 1.944, 7.338], [1.415, 9.266, 4.396], [9.818, 7.15, 3.765], [8.75, 0.284, 4.896], [6.631, 6.585, 5.205], [9.144, 9.213, 1.995], [9.269, 6.857, 6.637], [7.004, 0.15, 7.562], [7.719, 3.204, 4.658], [0.368, 9.313, 7.166], [9.856, 1.881, 7.273], [1.897, 0.596, 9.151], [3.794, 9.041, 7.151], [2.11, 5.333, 0.032], [2.352, 5.72, 4.225], [1.41, 1.917, 1.129], [3.92, 0.289, 1.809]]}}, "structure_relaxed_by_dft": {"cubic_cell_side_angstrom": 10.466, "positions_angstrom": {"Ge": [[6.451, 3.682, 0.574], [7.288, 3.489, 8.148], [9.238, 4.685, 10.341]], "O": [[4.439, 9.537, 5.496], [0.595, 5.941, 3.707], [6.928, 0.143, 5.602], [10.005, 7.798, 8.105], [3.571, 7.348, 7.748], [3.965, 8.808, 1.908], [5.602, 1.364, 7.262], [8.444, 4.666, 8.781], [2.883, 7.6, 4.185], [5.084, 5.994, 6.084], [7.708, 7.302, 9.837], [2.286, 5.377, 5.934], [2.009, 9.125, 6.281], [1.11, 2.733, 5.932], [8.89, 0.457, 1.475], [5.064, 3.754, 1.559], [4.042, 4.697, 3.967], [2.834, 5.621, 1.905], [5.162, 0.075, 3.363], [5.286, 0.658, 0.775], [5.572, 6.579, 1.606], [3.514, 0.074, 8.1], [8.524, 6.43, 4.896], [8.61, 9.304, 3.848], [0.286, 0.234, 4.901], [7.421, 2.292, 1.048], [10.162, 5.294, 6.683], [0.766, 0.644, 7.578], [7.656, 5.023, 0.8], [10.325, 8.024, 5.593], [0.09, 5.847, 10.262], [9.003, 2.288, 5.703], [10.065, 8.766, 0.441], [2.589, 10.262, 3.576], [7.267, 9.037, 1.396], [0.485, 1.328, 10.13], [8.745, 3.808, 3.297], [8.117, 1.914, 8.122], [6.976, 3.946, 6.507], [5.857, 2.57, 4.627], [1.923, 3.7, 3.721], [8.028, 1.507, 3.662], [5.829, 9.131, 7.632], [5.746, 5.849, 8.513], [2.175, 3.574, 0.722], [3.885, 5.633, 9.998], [0.399, 1.788, 2.705], [6.614, 4.924, 4.366], [1.387, 9.181, 8.837], [7.439, 7.16, 6.948], [5.903, 7.755, 4.061], [3.483, 1.651, 5.493], [0.352, 8.604, 2.991], [6.018, 3.319, 9.373], [8.971, 10.242, 6.886], [3.092, 1.949, 2.495], [2.616, 2.261, 8.623], [9.893, 3.372, 0.822], [8.742, 7.137, 2.208], [5.087, 8.093, 9.944], [4.228, 3.804, 7.074], [0.037, 3.242, 8.209], [7.34, 10.316, 9.413], [2.132, 7.305, 0.13], [2.547, 0.476, 0.521], [2.109, 5.04, 8.529]], "Ti": [[7.093, 0.311, 0.618], [6.385, 7.504, 8.618], [9.046, 2.364, 2.228], [3.436, 3.881, 2.315], [1.75, 2.032, 4.335], [4.378, 8.668, 3.787], [0.515, 7.81, 9.813], [4.122, 7.284, 0.685], [7.212, 7.12, 1.119], [3.985, 5.602, 7.967], [5.112, 4.249, 5.388], [5.293, 0.816, 4.992], [1.13, 4.291, 7.083], [3.832, 1.948, 7.339], [1.416, 9.266, 4.398], [9.798, 7.15, 3.774], [8.749, 0.265, 4.916], [6.639, 6.573, 5.221], [9.14, 9.213, 2.004], [9.279, 6.832, 6.651], [7.016, 0.157, 7.573], [7.726, 3.202, 4.68], [0.358, 9.312, 7.158], [9.876, 1.882, 7.288], [1.893, 0.599, 9.16], [3.818, 9.041, 7.157], [2.129, 5.346, 0.005], [2.35, 5.746, 4.205], [1.353, 1.961, 1.096], [3.89, 0.299, 1.822]]}}, "run_times": ["melt and quench on the learned potential PET-MAD-S 1.6 (with VASP's single points, to correct its pressure), 6 runs (99 atoms): 4,262 to 7,811 s each on 4 vCPUs (AMD EPYC, Intel Xeon).", "r²SCAN+rVV10 relaxation in VASP, 6 runs (99 atoms): 812 to 11,226 s each on 16 vCPUs (AMD EPYC, Intel Xeon).", "r²SCAN response to a field in VASP, 4 runs (99 atoms): 1,105 to 2,639 s each on 16 vCPUs (AMD EPYC, Intel Xeon).", "r²SCAN+rVV10 force constants in VASP, 4 runs (99 atoms): 1,087 to 4,102 s each on 16 vCPUs (AMD EPYC, Intel Xeon).", "r²SCAN+rVV10 elastic constants in VASP, 6 runs (99 atoms): 2,260 to 7,213 s each on 16 vCPUs (AMD EPYC).", "HSE06 levels in VASP, 4 runs (99 atoms): 214 to 379 s each on 16 vCPUs (AMD EPYC).", "r²SCAN optical spectrum in VASP, 4 runs (99 atoms): 500 to 1,269 s each on 16 vCPUs (AMD EPYC)."]}